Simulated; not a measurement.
{"formula": "Ra2MnWO6", "space_group": "Fm-3m", "property": "effective masses", "method": {"name": "r²SCAN+U without spin–orbit coupling or phonons, as the bare bands' conductivity masses, averaged over each edge's carriers at 300 K", "program": "The DFT code and BoltzTraP2 26.3.1"}, "notes": ["The distance to the next band is the least at one k-point, among the states within 0.1 eV of the edge.", "The masses are averaged over magnetic domains.", "Spin–orbit coupling on its heavy atoms can change the masses markedly.", "The moments are held in their order, which a real crystal may have lost at 300 K. Another order, even of nearly the same energy, can halve or double a heavy mass.", "These masses can depend strongly on the U, and with the same U two codes differed by a quarter in one of our tests. Real carriers in such a crystal may hop as small polarons, which are left out.", "The remaining notes are on the crystal's structure and ground state.", "Nearly all the compounds of Ra from which the hull is built are copies of like elements' compounds, so a missing competing phase is likelier than usual.", "In our tests on oxides of divalent Mn or Ni, the gap in r²SCAN with a U was mostly too narrow, by up to 1.8 eV.", "r²SCAN+U can choose the wrong magnetic order, or give one to a crystal that really has none."], "caution": "Some of these results are doubtful; see the notes after them.", "structure": {"cell": {"a": 8.335}, "sites": [["Ra", "8c", 0.25, 0.25, 0.25], ["Mn", "4a", 0, 0, 0], ["W", "4b", 0.5, 0.5, 0.5], ["O", "24e", 0.2677, 0, 0]], "relaxed_in": "r²SCAN+U (U = 1.7 eV on Mn and 3 eV on W)", "starting_structure": "a guess, made by putting other elements into another crystal's structure, with its cell estimated from like compounds, by learned potentials and a fit to DFT's volumes"}, "values": {"electron_mass_mₑ": 1.5, "electron_density_of_states_mass_mₑ": 3.2, "effective_density_of_conduction_states_at_300_K_per_cm3": 1.4e+20, "distance_to_the_next_conduction_band_of_its_spin_eV": 0.31, "hole_mass_mₑ": 8.1, "hole_density_of_states_mass_mₑ": 18, "effective_density_of_valence_states_at_300_K_per_cm3": 1.8e+21, "distance_to_the_next_valence_band_of_its_spin_eV": 0.0}, "ground_state": {"method": "r²SCAN+U", "program": "dft", "energy_above_hull_meV_per_atom": 0, "magnetic_order": "antiferromagnetic"}, "notes_on_the_results": {"notes": ["The magnetic cell is twice as large as the crystal's primitive cell. That folds the bands, so the next band can be the same one, brought from another wavevector.", "The remaining notes are on the crystal's structure and ground state.", "In rougher runs, whose k-points may differ, another magnetic order lies only 1.7 meV per Mn above the one that is given, and has a gap in r²SCAN+U that is about 0.5 eV narrower."], "on_the_method": {"known_error": "We have no test on magnets or on bands as narrow as its holes', whose masses depend strongly on the functional and the U, and whose real carriers often hop as small polarons."}}, "run_times": {"this_property": ["r²SCAN+U single point with band energies, 5 runs (20 atoms, 256 k-points, spin-polarised): from 35 s (bands at 28 k-points) to 2.2 min (bands at 320 k-points) on 16 vCPUs, summing to 6.6 min.", "BoltzTraP2, band interpolation and Boltzmann transport (20 atoms, 12 bands, 432 irreducible k-points): 7 s on 4 vCPUs (Intel Xeon).", "Together these used 1.8 vCPU-hours."]}}